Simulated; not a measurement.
{"formula": "Fe2(OH)3Cl", "space_group": "P2_1/c", "property": "orbital make-up of the electronic states", "method": {"name": "r²SCAN+U (U = 2.5 eV on Fe), with Löwdin's projections of the states", "program": "our DFT code", "known_error": "In our tests on eleven compounds of Cr to Ni, VASP's U, which acts on other orbitals than our DFT code's, gave the d states 1 to 9 points more of the valence edge, in one made the lowest empty state another band's, and moved the d states' centre up by up to 0.4 eV and the anion's p down by up to 0.6 in the five where those were compared, while another choice of orbitals often changes a share by 10 to 60% of itself."}, "notes": ["Our DFT code projects the states on free atoms' orbitals, made orthogonal by Löwdin's method, and our own script averages over energy, so counts and shares are approximate.", "A shell's centre is the mean energy of the middle 80% of its filled states, over all its element's atoms, and its marks are the means around their 10% and 90% points. Its count includes its share of the bonds, so a formally empty shell has one too.", "What a shell has below the lowest energy that is counted, as in the 2s bands of N, O and F, is left out, so its count can be short.", "Energies are from the valence-band top, and states are counted down to −12 eV. A shell may have gaps between its marks, so its centre is a mean and needn't be a level. Weight in a distant band can pull a mark far out, and the centre too.", "The U lowers the filled states of the shell that it acts on and raises the empty ones, so these figures depend on its size.", "The shares of the highest filled and the lowest empty state are means over any states that are degenerate with them. Those within 0.3 eV can differ, since a flatter band nearby can outweigh that state.", "The remaining notes are on the crystal's structure and ground state.", "In our tests on oxides, the gap in r²SCAN with a U missed measured ones by 0.5 eV on average, and was about as often too wide as too narrow.", "r²SCAN+U can choose the wrong magnetic order, or give one to a crystal that really has none.", "With a U, an order of the d orbitals can distort a crystal far more than it really does."], "caution": "Some of these results are doubtful; see the notes after them.", "values": {"filled_shells": {"Fe 3d": {"electrons_per_atom": 6.2, "centre_eV": -3.25, "lower_mark_eV": -5.8, "upper_mark_eV": -0.3}, "O 2p": {"electrons_per_atom": 5.2, "centre_eV": -4.69, "lower_mark_eV": -7.8, "upper_mark_eV": -1.9}, "H 1s": {"electrons_per_atom": 0.3, "centre_eV": -7.35, "lower_mark_eV": -8.5, "upper_mark_eV": -4.5}, "Cl 3p": {"electrons_per_atom": 5.6, "centre_eV": -3.63, "lower_mark_eV": -5.2, "upper_mark_eV": -2.2}}, "shares_within_0.3_eV_of_the_valence_band_top_percent": {"Fe 3d": 91, "O 2p": 6, "Cl 3p": 1, "the rest": 2}, "shares_within_0.3_eV_of_the_conduction_band_bottom_percent": {"H 1s": 21, "Fe 3d": 11, "O 2p": 2, "Cl 3p": 1, "the rest": 65}, "shares_of_the_highest_filled_state_percent": {"Fe 3d": 90, "O 2p": 7, "Cl 3p": 1, "the rest": 1}, "shares_of_the_lowest_empty_state_percent": {"H 1s": 22, "Fe 3d": 6, "O 2p": 1, "the rest": 71}}, "structure": {"cell": {"a": 6.996, "b": 9.334, "c": 6.311, "beta": 90.49}, "sites": [["Fe", "2a", 0, 0, 0], ["Fe", "2b", 0.5, 0, 0], ["Fe", "4e", 0.2497, 0.247, 0.3073], ["O", "4e", 0.0554, 0.2203, 0.0673], ["O", "4e", 0.2395, 0.0201, 0.8211], ["O", "4e", 0.4508, 0.215, 0.0457], ["H", "4e", 0.0508, 0.714, 0.9229], ["H", "4e", 0.2422, 0.519, 0.1795], ["H", "4e", 0.4428, 0.7197, 0.938], ["Cl", "4e", 0.2569, 0.5355, 0.8131]], "relaxed_in": "r²SCAN+U (U = 2.5 eV on Fe)", "starting_structure": "a measured one from the Crystallography Open Database"}, "ground_state": {"method": "r²SCAN+U", "program": "our DFT code", "energy_above_hull_meV_per_atom": 0, "magnetic_order": "ferrimagnetic"}, "notes_on_the_results": {"notes": ["The rest of the states lies in shells that aren't named, such as most elements' outer s, or in no orbital, as between the atoms. At the conduction-band bottom it is so large that the named shells are a poor description. Most metals' empty p shells aren't projected on, so their neighbours' counts and shares take in part of that weight.", "The remaining notes are on the crystal's structure and ground state.", "The crystal's relaxation began in space group Pnma with 36 atoms in the primitive cell, and didn't keep that symmetry.", "Its opposed Fe moments are equal, as in an antiferromagnet, and it counts as ferrimagnetic only because no symmetry relates their sites.", "The electrons with a U may settle in several states, and this is the lowest that a search found in this cell."]}, "run_times": {"this_property": ["Our DFT code, r²SCAN+U single point with density of states (36 atoms, 48 k-points, 432-point k-mesh for the density of states, spin-polarised): 8.2 min on 16 vCPUs (AMD EPYC)."]}}